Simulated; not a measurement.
{"formula": "EuLuSi4N7", "space_group": "P6_3mc", "property": "relaxed structure and formation energy", "method": {"name": "r²SCAN", "program": "dft", "known_error": "On compounds other than oxides and halides in our tests, it missed measured formation enthalpies by 0.06 eV per atom and volumes by 1.6% on average. Its competing phases and elements may have used any of our builds. Put on one zero, their energies agreed within 0.13 meV per atom in nine of ten, but about one magnetic run in fifty ended in another state."}, "notes": ["A learned potential took the relaxation's first steps, and DFT finished it. No distortion of lower symmetry was looked for, except any that an order of spins or orbitals brings, so the crystal may be unstable against one.", "The hull is built from a list of measured and predicted phases of these elements, in the same method. Most of those were relaxed by a learned potential and then loosely by DFT, which in a few left the potential's cell as it was.", "A label such as Si1 counts that element's sites, in the structure's order.", "Our list of phases has no other structure of this formula, so none was compared.", "r²SCAN can make the volume of a compound of divalent Eu 5% too small.", "r²SCAN can choose the wrong magnetic order, or give one to a crystal that really has none."], "caution": "Some of these results are doubtful; see the notes after them.", "structure": {"cell": {"a": 5.968, "c": 9.724}, "sites": [["Eu", "2b", "1/3", "2/3", 0], ["Lu", "2b", "1/3", "2/3", 0.3694], ["Si", "2a", 0, 0, 0.4442], ["Si", "6c", 0.1735, 0.8265, 0.6788], ["N", "2a", 0, 0, 0.2533], ["N", "6c", 0.1544, 0.8456, 0.5041], ["N", "6c", 0.4899, 0.5101, 0.732]], "relaxed_in": "r²SCAN", "before_relaxation": {"source": "a guess, made by putting other elements into another crystal's structure, and relaxing or resizing it with learned potentials", "space_group": "P6_3mc", "cell": {"a": 5.956, "c": 9.718}, "sites": [["Eu", "2b", "1/3", "2/3", 0], ["Lu", "2b", "1/3", "2/3", 0.3685], ["Si", "2a", 0, 0, 0.4433], ["Si", "6c", 0.1735, 0.8265, 0.678], ["N", "2a", 0, 0, 0.2522], ["N", "6c", 0.1548, 0.8452, 0.5031], ["N", "6c", 0.4902, 0.5098, 0.7319]]}}, "values": {"formation_energy_eV_per_atom": -1.48, "energy_above_hull_meV_per_atom": 0, "cohesive_energy_eV_per_atom": 6.0, "band_gap_eV": 0.91, "gap_is_direct": true, "least_direct_gap_eV": 0.91, "density_g_per_cm3": 5.95, "volume_Å3_per_atom": 11.54, "magnetic_order": "ferromagnetic", "kind_of_order_is_decided_in_this_method": false, "net_moment_μB_per_formula_unit": 7.0, "dimensions_of_bonding": 3, "is_polar": true, "nearest_neighbours_Å": {"Si–N": 1.7, "Lu–N": 2.26, "Eu–N": 2.9}, "neighbours": {"Eu": "12 N (3 at 2.90, 6 at 2.99 and 3 at 3.07 Å), 12 Si (6 at 3.45, 3 at 3.49 and 3 at 3.53 Å) and 4 Lu (1 at 3.59 and 3 at 3.67 Å) [EuN₁₂ anticuboctahedron]", "Lu": "6 N (3 at 2.26 and 3 at 2.27 Å), 12 Si (3 at 3.43, 6 at 3.51 and 3 at 3.52 Å) and 4 Eu (1 at 3.59 and 3 at 3.67 Å) [LuN₆ octahedron]", "Si1": "4 N (3 at 1.70 and 1 at 1.86 Å) [SiN₄ tetrahedron]", "Si2": "4 N (1 at 1.71, 2 at 1.72 and 1 at 1.93 Å) [SiN₄ tetrahedron, uneven bonds]", "N1": "4 Si (1 at 1.86 and 3 at 1.93 Å)", "N2 and N3": "2 Si at 1.70 to 1.72 Å (113 to 117° apart), 1 Lu at 2.26 to 2.27 Å and 2 Eu at 2.90 to 3.07 Å"}, "shortest_distances_of_other_pairs_Å": {"Si–Si": 2.86}, "lowest_mixture_of_other_formulas": [{"formula": "Eu2Si5N8", "space_group": "Pmn2_1", "share_of_atoms": 0.577, "formation_energy_eV_per_atom": -1.382}, {"formula": "Si3N4", "space_group": "P6_3/m", "share_of_atoms": 0.269, "formation_energy_eV_per_atom": -1.283, "structure_is_from": "the Materials Project"}, {"formula": "LuN", "space_group": "Fm-3m", "share_of_atoms": 0.154, "formation_energy_eV_per_atom": -2.068, "structure_is_from": "the Materials Project"}], "energy_above_that_mixture_meV_per_atom": -20}, "notes_on_the_results": {"notes": ["Through its 12 N, Eu shares faces with 4 Lu, edges with 12 Si, and corners with 12 Eu. Through its 6 N, Lu shares faces with 4 Eu, and corners with 12 Si. Through its 4 N, each Si shares edges with 3 Eu, and corners with 3 Lu and 6 Si (Si–N–Si 107 to 117°).", "The formation energy is relative to distorted bcc Eu (antiferromagnetic in r²SCAN), hcp Lu (ferromagnetic in r²SCAN, unlike the real metal; the moments lower that metal by about 25 meV per Lu atom), diamond Si and N₂ molecules.", "The relaxed crystal is itself among the listed phases, one built by analogy with a form of EuYSi₄N₇.", "The magnetic order is undecided, since the lowest states are too close to rank with confidence.", "The gap depends on the order: in r²SCAN and on the same k-points, another state, with opposed spins and no net moment, has a gap that is 0.11 eV wider.", "The band gap is direct, at Γ. Both edges of the gap belong to the majority spin. r²SCAN puts europium's filled 4f states too high, so the real gap may be much wider than r²SCAN's."]}, "run_times": {"relaxation_and_ground_state": ["The learned potential PET-OMat, first guess at the structure, which DFT may not use (26 atoms): 12 s on 4 vCPUs (Intel Xeon).", "r²SCAN single point, 4 runs (26 atoms, spin-polarised): from 43 s (48 k-points) to 56 s (100 k-points, light settings) on 4 vCPUs (Intel Xeon), summing to 3.2 min.", "r²SCAN single point, 9 runs (spin-polarised): from 23 s (26 atoms, 75 k-points, light settings) to 61 s (52 atoms, 98 k-points) on 16 vCPUs (Intel Xeon), summing to 6.2 min.", "r²SCAN relaxation (26 atoms, 75 k-points, spin-polarised, 6 steps): 32 s on 16 vCPUs (Intel Xeon).", "r²SCAN single point with band energies, 2 runs (26 atoms, 196 k-points, spin-polarised): 45 s (bands at 3 k-points) and 55 s (bands at 61 k-points) on 16 vCPUs (Intel Xeon).", "Together these used 2.5 vCPU-hours."]}}